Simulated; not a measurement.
{"formula": "TiPdCd", "space_group": "P4/nmm", "property": "orbital make-up of the electronic states", "method": {"name": "r²SCAN, with Löwdin's projections of the states", "program": "our DFT code", "known_error": "In our tests on 61 crystals, our DFT code and VASP agreed within 0.05 eV on a centre and 1 point on a share nine times in ten, but another choice of orbitals often changes a share by 10 to 60% of itself, and typically moves a centre by 0.1 eV, or by 0.3 for an early metal's d and 0.7 for a metal's p."}, "notes": ["Our DFT code projects the states on free atoms' orbitals, made orthogonal by Löwdin's method, and our own script averages over energy, so counts and shares are approximate.", "A shell's centre is the mean energy of the middle 80% of its filled states, over all its element's atoms, and its marks are the means around their 10% and 90% points. Its count includes its share of the bonds, so a formally empty shell has one too.", "In our tests against measurement (in arXiv:1505.05245 and arXiv:2007.11150), r²SCAN put the d states of Zn and Cd 1.6 to 3.2 eV too high.", "Energies are from the Fermi level, and states are counted down to −12 eV, or −17 for Ti 3d and Cd 4d. A shell may have gaps between its marks, so its centre is a mean and needn't be a level. Weight in a distant band can pull a mark far out, and the centre too.", "Densities of states are of both spins, and are converged to about 5%, except beside narrow peaks and in dips. Those at the Fermi level are averaged over about 0.1 eV, so beside a steep edge they take in its tail."], "caution": "Some of these results are doubtful; see the notes after them.", "structure": {"origin_choice": 2, "cell": {"a": 3.125, "c": 10.59}, "sites": [["Ti", "2c", 0.25, 0.25, 0.0814], ["Pd", "2c", 0.25, 0.25, 0.7789], ["Cd", "2c", 0.25, 0.25, 0.3956]], "relaxed_in": "r²SCAN", "starting_structure": "a calculated one from the Alexandria database"}, "values": {"filled_shells": {"Ti 3d": {"electrons_per_atom": 2.9, "centre_eV": -1.46, "lower_mark_eV": -4.0, "upper_mark_eV": -0.3}, "Pd 4d": {"electrons_per_atom": 9.4, "centre_eV": -3.57, "lower_mark_eV": -4.7, "upper_mark_eV": -2.3}, "Cd 4d": {"electrons_per_atom": 10.0, "centre_eV": -9.33, "lower_mark_eV": -9.8, "upper_mark_eV": -8.9}}, "states_at_the_fermi_level_per_eV_per_atom": 0.62, "mean_states_per_eV_per_atom_in_ranges_from_the_fermi_level": {"−1.5 to 0 eV": 0.73, "−0.3 to 0 eV": 0.66, "0 to 0.3 eV": 0.57, "0 to 1.5 eV": 0.66}, "shares_at_the_fermi_level_percent": {"Ti 3d": 43, "Pd 4d": 14, "the rest": 43}, "states_at_the_fermi_level_per_eV_per_atom_of_its_element": {"Ti 3d": 0.79, "Pd 4d": 0.26, "Cd 4d": 0.006}}, "ground_state": {"method": "r²SCAN", "program": "our DFT code", "energy_above_hull_meV_per_atom": 0, "magnetic_order": "none"}, "notes_on_the_results": {"notes": ["Within 1.5 eV of the Fermi level the density of states, per eV and atom and averaged over about 0.1 eV, is highest (1.42) at +1.30 eV. Within 1.5 eV of the Fermi level it is lowest (0.33) at the lower end of that range.", "The rest of the states lies in shells that aren't named, such as most elements' outer s, or in no orbital, as between the atoms. At the Fermi level it is so large that the named shells are a poor description. Most metals' empty p shells aren't projected on, so their neighbours' counts and shares take in part of that weight."]}, "run_times": {"this_property": ["Our DFT code, r²SCAN single point with density of states (6 atoms, 484 k-points, 3,087-point k-mesh for the density of states): 27 s on 4 vCPUs (Intel Xeon)."]}}